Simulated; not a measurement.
{"formula": "ScPd3Pt", "space_group": "C2/m", "property": "optical response and colour of a metal", "method": {"name": "r²SCAN", "program": "dft", "known_error": "In our tests on 21 metals, its reflectance near 633 nm missed the measured one by 4 percentage points in the median, but by 19 to 28 in copper, TiN and AuAl₂, and in an earlier test by 38 in VN."}, "notes": ["The spectrum is that of independent particles, without local fields or spin–orbit coupling. The free electrons' damping isn't calculated, but taken as 0.1 eV. The transitions between bands are smeared by 0.1 eV, and their lifetimes, which would smooth peaks and dips, are left out.", "A reflectance is a flat surface's at normal incidence, and the colour is that of its mirror reflection in daylight. They and ε are means over polarisations. The film is free-standing and has that mean ε, and the sunlight is AM1.5G. The sphere is far smaller than the wavelength, and a value for a range is a mean over photon energy.", "The lowest plasmon is taken as the first energy at which ε₁ rises through zero with an ε₂ under 2, or under 5 if that zero is sharp."], "values": {"unscreened_plasma_energy_of_free_electrons_eV": 3.74, "least_unscreened_plasma_energy_over_polarisations_eV": 3.23, "polarisation_of_plasmon_and_onset": "in the direction in which the crystal conducts best", "lowest_plasmon_eV": null, "interband_onset_eV": null, "reflectance_percent": {"450 nm": 55, "550 nm": 55, "633 nm": 56, "650 nm": 56}, "permittivity_at_633_nm": {"ε1": -0.15, "ε2": 22}, "interband_ε2": {"0.5 eV": 84, "0.75 eV": 46, "1 eV": 36, "1.25 eV": 29, "1.5 eV": 26, "2 eV": 22, "3 eV": 16, "5 eV": 7.5}, "plasmonic_quality_−ε1/ε2_at_633_nm": 0.01, "colour_CIELAB": {"L*": 79, "a*": 0, "b*": 0, "C*": 0}, "sunlight_absorbed_by_an_opaque_piece_percent": 40, "daylight_through_a_10_nm_film_percent": 21, "width_of_hyperbolic_range_eV": 0.0, "absorption_of_a_small_sphere_in_water_um2_per_um3": {"400 to 700 nm": 13, "700 to 1350 nm": 5.0}, "mean_interband_ε2_from_800_to_2500_nm": 40}, "structure": {"cell": {"a": 14.488, "b": 3.964, "c": 5.612, "beta": 101.58}, "sites": [["Sc", "4i", 0.1121, 0, 0.056], ["Pd", "4i", 0.1, 0, 0.5503], ["Pd", "4i", 0.3018, 0, 0.6513], ["Pd", "4i", 0.4991, 0, 0.7495], ["Pt", "4i", 0.3044, 0, 0.157]], "relaxed_in": "r²SCAN", "starting_structure": "a calculated one from the Alexandria database"}, "ground_state": {"method": "r²SCAN", "program": "dft", "energy_above_hull_meV_per_atom": 95, "magnetic_order": "none"}, "notes_on_the_results": {"notes": ["The free electrons' plasma energy is 3.74 eV (4.1 at 22° from a, 3.9 at 34° from c and 3.2 along b). The plasmon is given for light polarised in the direction in which the crystal conducts best. That polarisation's ε₁ first rises through zero at 8.84 eV, but with an ε₂ of 2.0 that is too damped to count as a plasmon. With such a loss a zero counts only if its width is under a fifth of its energy, and this one's width is 5.31 eV. That polarisation has no plasmon up to 24 eV.", "For light polarised in the direction in which the crystal conducts best, the ε₂ of the transitions between bands is already over 1 at 0.3 eV, the lowest energy that is looked at, so no onset is given.", "At 633 nm, by axis, ε is −4.5 + 21i at 9° from a, 1.8 + 24i along b and 2.3 + 21i nearly perpendicular to the ab plane. Depending on the polarisation, the reflectance runs from 53 to 58%, a contrast of 5 points.", "The absorption of a small sphere of it in water has no strong, clear peak between 0.5 and 5 eV, but rises to 73 μm² per μm³ by 5 eV. The sphere's plasmon needs ε₁ near −3.5 and a small ε₂.", "From 1.27 eV to 2.75 eV, ε₁ is negative for one polarisation and positive for another, and that is the widest of several such stretches. But to count as hyperbolic it has to be larger in size than ε₂ in both, and no such range is 0.05 eV wide. Within that stretch it comes nearest at 2.24 eV, where ε is −4.1 + 20i perpendicular to the bc plane and 4.0 + 19i along c."]}, "run_times": {"this_property": ["r²SCAN single point with independent-particle optics (10 atoms, 405 k-points, 182 bands, k·p interpolation between the k-points): 58 s on 16 vCPUs (AMD EPYC)."]}}